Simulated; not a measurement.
{"formula": "SrNi2Al9", "space_group": "I4_1/amd", "property": "electric field gradients and quadrupole couplings", "method": {"name": "r²SCAN", "program": "our DFT code", "known_error": "In our tests on 74 crystals, 83 quadrupole couplings of various elements lay typically 10% from the measured ones, and within 25% four times in five, though small ones can be far off."}, "notes": ["The gradients are for atoms at rest. Vzz is the tensor's principal value of largest size. A coupling is the size of eQVzz/h, for the isotope's tabulated quadrupole moment Q (Stone, IAEA, INDC(NDS)-0833, 2021). A site's number counts its element's sites in the structure's order.", "The gradient at Ni is less sure than the known error says. In our repeats of gradients over 0.3 × 10²¹ V/m² that passed our other checks, our DFT code's and VASP's sizes differed by over a quarter at 17 of 48 sites of Ni and 12 of 44 of Ir, against 4% of all others."], "caution": "Some of these results are doubtful; see the notes after them.", "structure": {"origin_choice": 2, "cell": {"a": 10.611, "c": 6.967}, "sites": [["Sr", "4a", 0, 0.75, 0.125], ["Ni", "8d", 0, 0, 0.5], ["Al", "4b", 0, 0.25, 0.375], ["Al", "32i", 0.1232, 0.0514, 0.1914]], "relaxed_in": "r²SCAN", "starting_structure": "a calculated one from the Alexandria database"}, "values": {"sites": {"Sr": {"Vzz_1e21_V_per_m2": -1.5, "asymmetry": 0.0, "isotope": "87Sr", "quadrupole_coupling_size_MHz": 11.0, "highest_NQR_line_MHz": 1.84}, "Ni": {"Vzz_1e21_V_per_m2": -0.81, "asymmetry": 0.35, "isotope": "61Ni", "quadrupole_coupling_size_MHz": 3.17, "highest_NQR_line_MHz": 1.62}, "Al1": {"Vzz_1e21_V_per_m2": -0.11, "asymmetry": 0.0, "Vzz_axis": "along c", "isotope": "27Al", "quadrupole_coupling_size_MHz": 0.384, "highest_NQR_line_MHz": 0.115}, "Al2": {"Vzz_1e21_V_per_m2": -1.17, "asymmetry": 0.45, "Vzz_axis": "at 38° to its shortest bond (to Ni)", "isotope": "27Al", "quadrupole_coupling_size_MHz": 4.16, "highest_NQR_line_MHz": 1.2}}}, "ground_state": {"method": "r²SCAN", "program": "our DFT code", "energy_above_hull_meV_per_atom": 44, "magnetic_order": "none"}, "notes_on_the_results": {"notes": ["At Al1, a coarser mesh of k-points changes the gradient by 5%.", "By Löwdin's projections, Al1's p orbital along the axis of Vzz holds 0.76 electrons, and the two across it 0.73 each on average; Al2's p orbital along the axis of Vzz holds 0.80 electrons, and the two across it 0.72 each on average. These counts move charge from anions to cations, so they compare only between sites with like neighbours, and to about 0.03 electron. In our tests an imbalance of under 0.2 electron followed the gradient poorly.", "At Sr and Ni, a coarser mesh of k-points may change the gradient by up to a quarter, or by 0.04 × 10²¹ V/m² where it is small.", "The remaining notes are on the crystal's structure and ground state.", "The crystal lies 44 meV per atom above another structure of this formula, one from the Materials Project in space group P6/mmm."]}, "run_times": {"this_property": ["Our DFT code, r²SCAN single point with electric field gradients, 2 runs (24 atoms): 10 s (256 k-points) and 14 s (500 k-points) on 16 vCPUs (AMD EPYC).", "Our DFT code, r²SCAN single point (24 atoms, 256 k-points): 12 s on 16 vCPUs (AMD EPYC).", "Together these used 9.6 vCPU-minutes."]}}